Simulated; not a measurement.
{"formula": "RbTl2ScF6", "space_group": "P2_1/c", "property": "relaxed structure and formation energy", "method": {"name": "r²SCAN", "program": "our DFT code", "known_error": "On oxides and halides in our tests, it missed measured formation enthalpies by 0.07 eV per atom and volumes by 1% on average. Its competing phases and elements may have used any of our builds. Put on one zero, their energies agreed within 0.13 meV per atom in nine of ten, but about one magnetic run in fifty ended in another state."}, "notes": ["A learned potential took the relaxation's first steps, and DFT finished it. No distortion of lower symmetry was looked for, except any that an order of spins or orbitals brings, so the crystal may be unstable against one.", "The values with spin–orbit coupling rest on a further run, with no atom moved. All the others leave it out. In our tests on six compounds, our DFT code and VASP differed by 0.01 eV per atom on average in the coupling's effect on the formation energy.", "The hull is built from a list of measured and predicted phases of these elements, in the same method. Most of those were relaxed by a learned potential and then loosely by DFT, which in a few left the potential's cell as it was.", "In our tests the cohesive energies of 22 transition metals missed by 0.4 eV per atom on average, and a compound carries its elements' errors in proportion.", "Without spin–orbit coupling, which lowers free atoms of Tl, Pb, Bi and Po, the cohesive energy is too high.", "A label such as F1 counts that element's sites, in the structure's order.", "The formation energy is relative to bcc Rb, hcp Tl, hcp Sc (ferromagnetic in r²SCAN, unlike the real metal; the moments lower that metal by about 40 meV per Sc atom) and F₂ molecules.", "Our list of phases has no other structure of this formula, so none was compared.", "The gap of a halide in r²SCAN is typically 25 to 35% too narrow, by our tests.", "With spin–orbit coupling a gap in r²SCAN is usually too narrow, so it needn't be nearer the real one than the gap without."], "structure": {"cell": {"a": 6.091, "b": 6.909, "c": 11.035, "beta": 123.63}, "sites": [["Rb", "2a", 0, 0, 0], ["Tl", "4e", 0.2229, 0.0411, 0.7335], ["Sc", "2d", 0.5, 0, 0.5], ["F", "4e", 0.2058, 0.152, 0.4909], ["F", "4e", 0.2546, 0.7307, 0.9272], ["F", "4e", 0.3637, 0.0742, 0.2922]], "relaxed_in": "r²SCAN", "before_relaxation": {"source": "a calculated one from the Alexandria database", "space_group": "P2_1/c", "cell": {"a": 6.315, "b": 6.882, "c": 11.199, "beta": 123.78}, "sites": [["Rb", "2a", 0, 0, 0], ["Tl", "4e", 0.2274, 0.0387, 0.7362], ["Sc", "2d", 0.5, 0, 0.5], ["F", "4e", 0.2012, 0.1544, 0.4767], ["F", "4e", 0.271, 0.7409, 0.929], ["F", "4e", 0.3823, 0.0653, 0.2929]]}}, "values": {"formation_energy_eV_per_atom": -3.091, "energy_above_hull_meV_per_atom": 12, "cohesive_energy_eV_per_atom": 4.51, "band_gap_eV": 5.03, "gap_is_direct": true, "least_direct_gap_eV": 5.03, "density_g_per_cm3": 5.61, "volume_Å3_per_atom": 19.33, "magnetic_order": "none", "formation_energy_with_spin_orbit_eV_per_atom": -3.052, "band_gap_with_spin_orbit_eV": 4.81, "least_direct_gap_with_spin_orbit_eV": 4.81, "dimensions_of_bonding": 3, "is_polar": false, "nearest_neighbours_Å": {"Sc–F": 2.02, "Tl–F": 2.73, "Rb–F": 2.74}, "neighbours": {"Rb": "6 F (2 at 2.74, 2 at 2.77 and 2 at 2.81 Å) [RbF₆ octahedron, angles 76 to 104°]", "Tl": "6 F at 2.73 to 2.96 Å [2 more F at 3.52 to 3.59 Å]", "Sc": "6 F (2 at 2.02 and 4 at 2.03 Å) [ScF₆ octahedron]", "F1": "1 Sc at 2.03 Å, 2 Tl at 2.73 and 2.75 Å and 1 Rb at 2.74 Å", "F2": "1 Sc at 2.02 Å, 2 Tl at 2.76 and 2.96 Å and 1 Rb at 2.81 Å", "F3": "1 Sc at 2.03 Å, 2 Tl at 2.76 and 2.80 Å and 1 Rb at 2.77 Å"}, "shortest_distances_of_other_pairs_Å": {"Tl–Sc": 3.68, "Rb–Tl": 3.83}, "lowest_mixture_of_other_formulas": [{"formula": "Tl3ScF6", "space_group": "C2/c", "share_of_atoms": 0.5, "formation_energy_eV_per_atom": -2.872, "structure_is_from": "our own calculations"}, {"formula": "Rb2ScF5", "space_group": "C2/m", "share_of_atoms": 0.4, "formation_energy_eV_per_atom": -3.697, "structure_is_by_analogy": true}, {"formula": "TlF", "space_group": "Pbcm", "share_of_atoms": 0.1, "formation_energy_eV_per_atom": -1.882, "structure_is_from": "the Materials Project"}], "energy_above_that_mixture_meV_per_atom": 12}, "notes_on_the_results": {"notes": ["Through its 6 F, Tl shares edges with 1 Tl and 2 Sc, and corners with 4 Tl (Tl–F–Tl 105 to 115°) and 2 Sc. Through its 6 F, Sc shares edges with 4 Tl, and corners with 4 Tl. That count leaves out Rb.", "The relaxed crystal is itself among the listed phases, one from Alexandria.", "No moments survive from a start with parallel spins.", "The band gap is direct, at Γ."]}, "run_times": {"relaxation_and_ground_state": ["The learned potential PET-MAD, first guess at the structure, which DFT may not use (20 atoms): 17 s on 4 vCPUs (AMD EPYC).", "Our DFT code, r²SCAN single point, 2 runs (20 atoms, 24 k-points): 11 s and 19 s (spin-polarised) on 4 vCPUs (Intel Xeon).", "Our DFT code, r²SCAN single point (20 atoms, 96 k-points): 5 s on 16 vCPUs (AMD EPYC).", "Our DFT code, r²SCAN relaxation (20 atoms, 24 k-points, 6 steps): 6 s on 16 vCPUs (AMD EPYC).", "Our DFT code, r²SCAN single point with band energies (20 atoms, 24 k-points, bands at 78 k-points): 8 s on 16 vCPUs (AMD EPYC).", "Our DFT code, r²SCAN single point with band energies (20 atoms, 24 k-points, bands at 17 k-points): 15 s on 4 vCPUs (Intel Xeon).", "Our DFT code, r²SCAN+SOC single point with band energies, 2 runs (20 atoms, 24 k-points): 11 s (bands at 13 k-points) and 26 s (with a search for the band edges over many further k-points) on 16 vCPUs.", "Together these used 19 vCPU-minutes."]}}